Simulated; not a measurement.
{"formula": "Mg8Ag2Sn", "space_group": "Imm2", "property": "Mössbauer parameters", "of": {"nucleus": "119Sn"}, "method": {"name": "r²SCAN", "program": "dft", "known_error": "In our tests its isomer shifts missed 27 measured ones by 0.12 mm/s on average, and its splittings were typically a quarter off, and too large for tin(II)."}, "notes": ["The parameters are for atoms at rest. Velocities are for the γ ray of 23.87 keV. The splitting has the sign of eQVzz, for the excited level's tabulated quadrupole moment Q of −132 mb (Stone, IAEA, INDC(NDS)-0833, 2021).", "The isomer shift is against CaSnO₃ or SnO₂, from the density at the nucleus by a straight line that is fitted to the measured shifts of 27 sites. How well it ranks similar crystals hasn't been tested.", "Spin–orbit coupling is left out, which can move the gradients at and beside Sn. In our tests it moved some heavy elements' by next to nothing, and Bi's in Bi₂Se₃ by over half."], "structure": {"cell": {"a": 4.716, "b": 14.301, "c": 6.91}, "sites": [["Mg", "2a", 0, 0, 0], ["Mg", "2b", 0, 0.5, 0.2119], ["Mg", "4d", 0, 0.165, 0.6826], ["Mg", "4d", 0, 0.2049, 0.1343], ["Mg", "4d", 0, 0.3767, 0.8408], ["Ag", "4d", 0, 0.3398, 0.4361], ["Sn", "2a", 0, 0, 0.4191]], "relaxed_in": "r²SCAN", "starting_structure": "a calculated one from the Alexandria database"}, "values": {"sites": {"Sn": {"isomer_shift_mm_per_s": 2.0, "quadrupole_splitting_mm_per_s": -0.27, "Vzz_1e21_V_per_m2": 3.09, "asymmetry": 0.5, "Vzz_axis": "along b"}}}, "ground_state": {"method": "r²SCAN", "program": "dft", "energy_above_hull_meV_per_atom": 65, "magnetic_order": "none"}, "notes_on_the_results": {"notes": ["By Löwdin's projections, Sn's valence shell holds 1.79 s and 4.44 p electrons, of which the p orbital along the axis of Vzz holds 1.46 electrons, and the two across it 1.49 each on average. These counts move charge from anions to cations, so they compare only between sites with like neighbours, and to about 0.03 electron. In our tests an imbalance of under 0.2 electron followed the gradient poorly. In a few test crystals an s electron was worth about +3.6 mm/s of shift, and a p electron −0.4."]}, "run_times": {"this_property": ["r²SCAN single point with electric field gradients, 2 runs (11 atoms): 15 s (432 k-points) and 26 s (960 k-points) on 16 vCPUs (AMD EPYC).", "r²SCAN single point (11 atoms, 432 k-points): 19 s on 16 vCPUs (AMD EPYC).", "Together these used 16 vCPU-minutes."]}}